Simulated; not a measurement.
{"title": "Zr dissolved in Ru₂Al₃", "series": ["Guests in Ru₂Al₃, on the Al site", "Guests in Ru₂Al₃, on the Ru site", "Zr in intermetallic compounds, on a host atom's site"], "method": "Plane-wave PAW DFT in our DFT code, in a neutral periodic cell of the ideal crystal, of fixed size, at 0 K, with no zero-point energy or spin–orbit coupling. The learned potential PET-MAD-S 1.6 proposed starting structures, and gives none of the values. r²SCAN relaxed them with quicker settings: a 2×2×2 k-mesh, a smearing of 0.2 eV, coarser grids, larger cores for a host's late metals, and plane waves that fade out around 390 eV. r²SCAN's energies are single points at those structures, on a 5×5×5 mesh (interpolated from a coarser one) with that cutoff at 450 eV and a search for lower electronic and magnetic states, and are extrapolated from a smearing of 0.1 eV to none. PBEsol, RPBE and optB86b-vdW gave single points on the coarse mesh, with spin only where r²SCAN has moments and with those structures stretched to each one's own lattice, and take r²SCAN's correction for the mesh.", "definitions": "A solution energy is that of putting one guest atom in the crystal, and is positive where that costs energy. The guest comes from hexagonal close-packed Zr. A removed host atom goes to a reservoir at either of two limits. Each is where the host meets that pure element (hexagonal close-packed Ru; face-centred cubic Al) or, if that comes first, where the other element's vacancies cost nothing. Each method has its own limits, which are named as in r²SCAN. These are outer bounds, which ignore antisites, the host's other compounds and any that the guest would form. A relaxation volume is by how much the defect would swell the crystal at a fixed shape (which the bulk modulus also assumes), from the cell's pressure. The strain energy is roughly what that swelling would take off the solution energy, and hasn't been taken off. A route's highest saddle includes the making of any vacancy, and so is its activation energy in equilibrium, along its easiest direction. Routes and sites that aren't listed aren't compared, and may be lower.", "known_errors": "These solution energies haven't been checked against measurements. In compounds, activation energies were on average 51% off the measured ones, and 9 of 10 were too high. That misses our mark for the values. In tests, a final mesh 1.6 times as dense moved 9 solution energies by 0.03 eV on average (0.9% of their size, and 0.06 eV at most). Cells of twice the size moved 15 solution energies by 0.05 eV on average (1.4% of their size, and 0.19 eV at most). VASP in our DFT code's place moved 9 solution energies by 0.01 eV on average (0.3% of their size, and 0.03 eV at most).", "doubts": ["Some of these results are doubtful; see the notes after them."], "host": {"name": "Ru₂Al₃", "structure": "Os₂Al₃ type", "space_group": "I4/mmm (139)", "r²SCAN lattice constants, Å": [3.077, 3.077, 14.287], "r²SCAN bulk modulus, GPa": 194, "supercell": "125 sites, at least 13.01 Å from their images", "formation energy, eV per atom": {"r²SCAN": -0.77, "PBEsol": -0.67, "RPBE": -0.67, "optB86b-vdW": -0.67}, "r²SCAN mean Bader charges, e": {"Ru": -2.96, "Al": 1.98}, "r²SCAN chemical potentials, in eV from the pure elements'": {"Ru-rich": {"Ru": 0.0, "Al": -1.28}, "Al-rich": {"Ru": -1.91, "Al": 0.0}}}, "sites": {"on the Ru site": {"solution energy, eV": {"against pure Ru": {"r²SCAN": 1.61, "PBEsol": 1.39, "RPBE": 1.43, "optB86b-vdW": 1.43}, "Ru-rich": {"r²SCAN": 1.61, "PBEsol": 1.39, "RPBE": 1.43, "optB86b-vdW": 1.43}, "Al-rich": {"r²SCAN": -0.3, "PBEsol": -0.28, "RPBE": -0.25, "optB86b-vdW": -0.24}}, "agreement": "r²SCAN, PBEsol, RPBE and optB86b-vdW put its value against pure Ru from 1.39 to 1.61 eV, a spread of 14% of r²SCAN's value.", "in r²SCAN": {"guest's nearest atoms' distances, Å": {"Ru": [2.61, 3.0, 3.0, 3.0, 3.0], "Al": [2.76, 2.76, 2.76, 2.76, 2.78, 2.78, 2.78, 2.78, 3.17]}, "guest's Bader charge, e": 1.12, "guest's Bader volume, Å³": 14.0, "guest's moment, μB": 0.0, "relaxation volume, Å³": 12.0, "those distances in the perfect crystal, Å": {"Al": [2.51, 2.51, 2.51, 2.51, 2.65, 2.65, 2.65, 2.65, 2.86], "Ru": [3.02, 3.08, 3.08, 3.08, 3.08]}, "guest's distance from the site, Å": 0.26, "largest move of a host atom, Å": 0.26, "strain energy of the fixed cell, eV": 0.05, "atoms around the guest (x y z from it, Å)": "Ru 0.00 0.00 -2.61; Al -1.71 1.71 -1.33; Al 1.71 1.71 -1.33; Al 1.71 -1.71 -1.33; Al -1.71 -1.71 -1.33; Al -1.60 -1.60 1.61; Al 1.60 -1.60 1.61; Al 1.60 1.60 1.61; Al -1.60 1.60 1.61; Ru 0.00 2.99 0.26; Ru 2.99 0.00 0.26; Ru -2.99 0.00 0.26; Ru 0.00 -2.99 0.26; Al 0.00 0.00 3.17"}}, "on the Al site": {"solution energy, eV": {"against pure Al": {"r²SCAN": -0.05, "PBEsol": -0.12, "RPBE": -0.11, "optB86b-vdW": -0.16}, "Ru-rich": {"r²SCAN": -1.33, "PBEsol": -1.24, "RPBE": -1.23, "optB86b-vdW": -1.28}, "Al-rich": {"r²SCAN": -0.05, "PBEsol": -0.12, "RPBE": -0.11, "optB86b-vdW": -0.16}}, "agreement": "r²SCAN, PBEsol, RPBE and optB86b-vdW put its value against pure Al from -0.16 to -0.05 eV, a spread of 220% of r²SCAN's value.", "in r²SCAN": {"guest's nearest atoms' distances, Å": {"Ru": [2.71, 2.71, 2.71, 2.71, 2.71, 2.71, 2.71, 2.71], "Al": [2.85, 2.85, 3.08, 3.08, 3.08, 3.08]}, "guest's Bader charge, e": 1.6, "guest's Bader volume, Å³": 11.6, "guest's moment, μB": 0.0, "relaxation volume, Å³": 8.9, "those distances in the perfect crystal, Å": {"Ru": [2.65, 2.65, 2.65, 2.65, 2.65, 2.65, 2.65, 2.65], "Al": [2.77, 2.77, 3.08, 3.08, 3.08, 3.08]}, "guest's distance from the site, Å": 0.0, "largest move of a host atom, Å": 0.08, "strain energy of the fixed cell, eV": 0.03, "atoms around the guest (x y z from it, Å)": "Ru -1.57 1.57 1.56; Ru -1.57 -1.57 -1.56; Ru 1.57 -1.57 -1.56; Ru -1.57 -1.57 1.56; Ru 1.57 1.57 1.56; Ru -1.57 1.57 -1.56; Ru 1.57 -1.57 1.56; Ru 1.57 1.57 -1.56; Al 0.00 0.00 -2.85; Al 0.00 0.00 2.85; Al 3.08 0.00 0.00; Al 0.00 3.08 0.00; Al -3.08 0.00 0.00; Al 0.00 -3.08 0.00", "each Wyckoff site's energy over the lowest, with the quicker settings, eV": [["2a", 0.0], ["4e", 0.6]]}}}, "compared": {"Ru-rich": {"lowest of these sites": {"r²SCAN": "Al site", "PBEsol": "Al site", "RPBE": "Al site", "optB86b-vdW": "Al site"}, "each route's highest saddle over the guest on its lowest site, eV": {"by Ru vacancies": {"r²SCAN": 8.36, "PBEsol": 7.85, "RPBE": 7.55, "optB86b-vdW": 7.76}, "by Al vacancies": {"r²SCAN": 3.47, "PBEsol": 3.34, "RPBE": 3.02, "optB86b-vdW": 3.16}}, "lowest of these routes": {"r²SCAN": "by Al vacancies", "PBEsol": "by Al vacancies", "RPBE": "by Al vacancies", "optB86b-vdW": "by Al vacancies"}}, "Al-rich": {"lowest of these sites": {"r²SCAN": "Ru site", "PBEsol": "Ru site", "RPBE": "Ru site", "optB86b-vdW": "Ru site"}, "each route's highest saddle over the guest on its lowest site, eV": {"by Ru vacancies": {"r²SCAN": 3.51, "PBEsol": 3.54, "RPBE": 3.21, "optB86b-vdW": 3.38}, "by Al vacancies": {"r²SCAN": 4.99, "PBEsol": 4.62, "RPBE": 4.29, "optB86b-vdW": 4.36}}, "lowest of these routes": {"r²SCAN": "by Ru vacancies", "PBEsol": "by Ru vacancies", "RPBE": "by Ru vacancies", "optB86b-vdW": "by Ru vacancies"}}}, "notes_on_the_results": {"doubts": ["The route by Ru vacancies has doubts, which its own record lists.", "The route by Al vacancies has doubts, which its own record lists."]}, "run_times": ["r²SCAN relaxation of the perfect supercell, in our DFT code (125 atoms): 48 s on 16 vCPUs (AMD EPYC).", "r²SCAN single points at the full cutoff, on the fine mesh with a search for lower electronic states, and on the coarse mesh, in our DFT code, 3 runs (125 atoms): 29 to 48 s each on one H100.", "single points in PBEsol, RPBE, optB86b-vdW, in our DFT code, 3 runs (125 atoms): 10 to 12 s each on one H100.", "relaxations of a reference crystal or molecule in each functional, in our DFT code, 8 runs (1 to 5 atoms): 5 to 53 s each on 8 vCPUs (AMD EPYC).", "a search for single sites' forms with the learned potential PET-MAD-S 1.6, which only proposes structures, 2 runs (125 atoms): 64 to 94 s each on 4 vCPUs (Intel Xeon).", "r²SCAN relaxations of one site, in our DFT code, 2 runs (125 atoms): 64 to 95 s each on 8 vCPUs (AMD EPYC 9755)."]}